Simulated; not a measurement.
{"formula": "Sr4Cu2WMoO12", "space_group": "P4/m", "property": "Bader charges", "method": {"name": "r²SCAN+U (U = 3 eV on Cu, 3 eV on W and 2.7 eV on Mo), with Bader's analysis of the density", "program": "our DFT code", "known_error": "In our tests on over 100 crystals, our DFT code's and VASP's mean charges of an element differed by 0.01 e in the median, and by about 0.3 e at most, in perchlorates, where our DFT code's match a calculation with all the electrons."}, "notes": ["Sites are numbered by element in the order of the structure's list, and are given only where an element's atoms differ by 0.05 e or more.", "A Bader charge is not an oxidation state: in a salt it's usually smaller, and in an alloy it also counts how the atoms share the space.", "Our own script averages the atoms' charges, and gives any maximum of the density on a bond between two like atoms of a non-metal or metalloid to those atoms.", "The values leave out spin–orbit coupling.", "The remaining notes are on the crystal's structure and ground state.", "In our tests on ten oxides and oxychlorides of divalent Cu, the gap in r²SCAN with a U missed measured ones by 0.4 eV on average, and was from 1.0 too narrow to 0.4 too wide.", "r²SCAN+U can choose the wrong magnetic order, or give one to a crystal that really has none."], "values": {"mean_charges_e": {"Sr": 1.65, "Cu": 1.28, "W": 3.16, "Mo": 2.88, "O": -1.27}, "charges_of_unlike_sites_e": {"O1": -1.33, "O2": -1.28, "O3": -1.22, "O4": -1.27}, "mean_basin_volumes_Å3": {"Sr": 15.8, "Cu": 8.7, "W": 8.3, "Mo": 8.2, "O": 12.6}}, "structure": {"cell": {"a": 5.404, "c": 8.489}, "sites": [["Sr", "4i", 0, 0.5, 0.2488], ["Cu", "1a", 0, 0, 0], ["Cu", "1d", 0.5, 0.5, 0.5], ["W", "1b", 0, 0, 0.5], ["Mo", "1c", 0.5, 0.5, 0], ["O", "2g", 0, 0, 0.2739], ["O", "2h", 0.5, 0.5, 0.2253], ["O", "4j", 0.2079, 0.2998, 0], ["O", "4k", 0.1987, 0.7064, 0.5]], "relaxed_in": "r²SCAN+U (U = 3 eV on Cu, 3 eV on W and 2.7 eV on Mo)", "starting_structure": "a calculated one from the Alexandria database"}, "ground_state": {"method": "r²SCAN+U", "program": "our DFT code", "energy_above_hull_meV_per_atom": 25, "magnetic_order": "antiferromagnetic"}, "run_times": {"this_property": ["Our DFT code, r²SCAN+U single point with Bader charges (40 atoms, 96 k-points, spin-polarised): 1.7 min on 16 vCPUs (AMD EPYC)."]}}